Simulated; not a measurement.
{"formula": "Rb2TeCl6", "space_group": "Fm-3m", "property": "electric field gradients and quadrupole couplings", "method": {"name": "r²SCAN+rVV10", "program": "dft", "known_error": "In our tests on 74 crystals, 83 quadrupole couplings of various elements lay typically 10% from the measured ones, and within 25% four times in five, though small ones can be far off."}, "notes": ["The gradients are for atoms at rest. Vzz is the tensor's principal value of largest size. A coupling is the size of eQVzz/h, for the isotope's tabulated quadrupole moment Q (Stone, IAEA, INDC(NDS)-0833, 2021).", "Spin–orbit coupling is left out, which can move the gradients at and beside Te. In our tests it moved some heavy elements' by next to nothing, and Bi's in Bi₂Se₃ by over half.", "The remaining notes are on the crystal's structure and ground state.", "The gap of a halide in r²SCAN+rVV10 is typically 25 to 35% too narrow, by our tests.", "With spin–orbit coupling a gap in r²SCAN+rVV10 is usually too narrow, so it needn't be nearer the real one than the gap without."], "caution": "The crystal's structure or ground state is in some doubt; see the notes after the results.", "structure": {"cell": {"a": 10.145}, "sites": [["Rb", "8c", 0.25, 0.25, 0.25], ["Te", "4a", 0, 0, 0], ["Cl", "24e", 0.2507, 0, 0]], "relaxed_in": "r²SCAN+rVV10", "starting_structure": "a measured one from the Crystallography Open Database"}, "values": {"sites": {"Rb": {"Vzz_1e21_V_per_m2": 0.0}, "Te": {"Vzz_1e21_V_per_m2": 0.0}, "Cl": {"Vzz_1e21_V_per_m2": 15.2, "asymmetry": 0.0, "Vzz_axis": "along ⟨100⟩ (towards a neighbouring Te)", "isotope": "35Cl", "quadrupole_coupling_size_MHz": 30.1, "highest_NQR_line_MHz": 15.0}}}, "measured": ["The measured quadrupole coupling of its Cl atoms is 30.3 MHz, for ³⁵Cl, by solid-state NMR, on a powder (Terskikh et al., Journal of Structural Chemistry, 2016)."], "ground_state": {"method": "r²SCAN+rVV10", "program": "dft", "energy_above_hull_meV_per_atom": 0, "magnetic_order": "none"}, "notes_on_the_results": {"notes": ["Among the atoms of Cl, Vzz lies along 3 different directions.", "By Löwdin's projections, Cl's p orbital along the axis of Vzz holds 1.62 electrons, and the two across it 1.94 each on average. These counts move charge from anions to cations, so they compare only between sites with like neighbours, and to about 0.03 electron. In our tests such counts followed large changes of a gradient, but not always those of about 10%.", "The remaining notes are on the crystal's structure and ground state.", "Only estimates put some other structures of this formula higher, so one may still be lower. They rest on stored DFT results in the DFT code's r²SCAN, shifted by a fit to the scale of the DFT code's r²SCAN+rVV10. Only the shift depends on structures that a learned potential relaxed."]}, "run_times": {"this_property": ["r²SCAN+rVV10 single point with electric field gradients (9 atoms, 6×6×6 k-mesh): 10 s on 4 vCPUs (AMD EPYC).", "r²SCAN+rVV10 single point (9 atoms, 6×6×6 k-mesh): 11 s on 4 vCPUs (AMD EPYC).", "Together these used 84 vCPU-seconds."]}}